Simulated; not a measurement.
{"formula": "Mn6AlP4", "space_group": "P-6m2", "property": "orbital make-up of the electronic states", "method": {"name": "r²SCAN, with Löwdin's projections of the states", "program": "our DFT code", "known_error": "In our tests on 61 crystals, our DFT code and VASP agreed within 0.05 eV on a centre and 1 point on a share nine times in ten, but another choice of orbitals often changes a share by 10 to 60% of itself, and typically moves a centre by 0.1 eV, or by 0.3 for an early metal's d and 0.7 for a metal's p."}, "notes": ["Our DFT code projects the states on free atoms' orbitals, made orthogonal by Löwdin's method, and our own script averages over energy, so counts and shares are approximate.", "A shell's centre is the mean energy of the middle 80% of its filled states, over all its element's atoms, and its marks are the means around their 10% and 90% points. Its count includes its share of the bonds, so a formally empty shell has one too.", "Energies are from the Fermi level, and states are counted down to −12 eV, or −17 for Al 3p and P 3p. A shell may have gaps between its marks, so its centre is a mean and needn't be a level. Weight in a distant band can pull a mark far out, and the centre too.", "Densities of states are of both spins, and are converged to about 5%, except beside narrow peaks and in dips. Those at the Fermi level are averaged over about 0.1 eV, so beside a steep edge they take in its tail.", "The rest of the states lies in shells that aren't named, such as most elements' outer s, or in no orbital, as between the atoms. Most metals' empty p shells aren't projected on, so their neighbours' counts and shares take in part of that weight.", "The remaining notes are on the crystal's structure and ground state.", "A non-collinear magnetic order, of which none was calculated, may be lower.", "r²SCAN can give a metal moments that are too large, or that the real one lacks, and can choose the wrong order."], "caution": "The crystal's structure or ground state is in some doubt; see the notes after the results.", "values": {"filled_shells": {"Mn 3d": {"electrons_per_atom": 5.9, "centre_eV": -2.57, "lower_mark_eV": -5.3, "upper_mark_eV": -0.8}, "Al 3p": {"electrons_per_atom": 2.0, "centre_eV": null, "lower_mark_eV": null, "upper_mark_eV": -1.4}, "P 3p": {"electrons_per_atom": 3.8, "centre_eV": -5.13, "lower_mark_eV": -7.4, "upper_mark_eV": -2.1}}, "states_at_the_fermi_level_per_eV_per_atom": 0.45, "mean_states_per_eV_per_atom_in_ranges_from_the_fermi_level": {"−1.5 to 0 eV": 0.63, "−0.3 to 0 eV": 0.47, "0 to 0.3 eV": 0.36, "0 to 1.5 eV": 0.61}, "shares_at_the_fermi_level_percent": {"Mn 3d": 74, "P 3p": 13, "Al 3p": 2, "the rest": 11}, "states_at_the_fermi_level_per_eV_per_atom_of_its_element": {"Mn 3d": 0.61, "Al 3p": 0.097, "P 3p": 0.16}}, "structure": {"cell": {"a": 6.967, "c": 3.3}, "sites": [["Mn", "3j", 0.533, 0.467, 0], ["Mn", "3k", 0.1978, 0.8022, 0.5], ["Al", "1a", 0, 0, 0], ["P", "1c", "1/3", "2/3", 0], ["P", "3k", 0.8227, 0.1773, 0.5]], "relaxed_in": "r²SCAN", "starting_structure": "a calculated one from the Alexandria database"}, "ground_state": {"method": "r²SCAN", "program": "our DFT code", "energy_above_hull_meV_per_atom": 106, "magnetic_order": "antiferromagnetic", "kind_of_order_is_decided_in_this_method": false}, "notes_on_the_results": {"notes": ["Part of Al 3p lies far down, among the s bands, which pull its lower mark down to −12.6 eV, and can pull its centre too, which comes out at −5.92 eV, so neither is given as a value.", "Within 1.5 eV of the Fermi level the density of states, per eV and atom and averaged over about 0.1 eV, is highest (0.92) at −0.90 eV. Within 1.5 eV of the Fermi level it is lowest (0.30) at +0.15 eV.", "The remaining notes are on the crystal's structure and ground state.", "The magnetic order is undecided, since the lowest states are too close to rank with confidence.", "In its magnetic order, a distortion strains the crystal by up to 0.5% and shifts atoms by up to 0.03 Å, which is averaged out in the structure that is given."]}, "run_times": {"this_property": ["Our DFT code, r²SCAN single point with density of states (22 atoms, 165 k-points, 1,200-point k-mesh for the density of states, spin-polarised): 2.9 min on 16 vCPUs (AMD EPYC)."]}}